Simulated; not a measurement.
{"formula": "Rb5NpS6", "space_group": "C2/m", "property": "relaxed structure and formation energy", "method": {"name": "r²SCAN+rVV10", "program": "dft", "known_error": "On compounds of Pa to Cm in our tests, with or without rVV10, it missed over 50 measured formation enthalpies by 0.07 to 0.08 eV per atom and 147 volumes by 2.2% on average."}, "notes": ["A learned potential took the relaxation's first steps, and DFT finished it. No distortion of lower symmetry was looked for, except any that an order of spins or orbitals brings, so the crystal may be unstable against one.", "The values with spin–orbit coupling rest on a further run, with no atom moved. All the others leave it out. With Pa to Cm we haven't tested the coupling's effect on the formation energy against measurement, and it can differ much between functionals and between programs.", "The hull is built from a list of measured and predicted phases of these elements, in the same method. Most of those were relaxed by a learned potential and then loosely by DFT, which in a few left the potential's cell as it was.", "In our tests the cohesive energies of Th to Cm missed by up to 1 eV per atom.", "A label such as Rb1 counts that element's sites, in the structure's order.", "The formation energy is relative to bcc Rb, α-Np and orthorhombic S₈.", "Our list of phases has no other structure of this formula, so none was compared.", "Neptunium has no stable isotope, so this crystal is radioactive.", "With spin–orbit coupling a gap in r²SCAN+rVV10 is usually too narrow, so it needn't be nearer the real one than the gap without."], "caution": "Some of these results are doubtful; see the notes after them.", "values": {"formation_energy_eV_per_atom": -1.299, "energy_above_hull_meV_per_atom": 118, "cohesive_energy_eV_per_atom": 3.59, "band_gap_eV": 0.57, "gap_is_direct": true, "least_direct_gap_eV": 0.57, "density_g_per_cm3": 3.74, "volume_Å3_per_atom": 31.74, "magnetic_order": "none", "formation_energy_with_spin_orbit_eV_per_atom": -1.321, "band_gap_with_spin_orbit_eV": 0.41, "least_direct_gap_with_spin_orbit_eV": 0.44, "dimensions_of_bonding": 3, "is_polar": false, "nearest_neighbours_Å": {"Np–S": 2.5, "Rb–S": 3.2}, "neighbours": {"Rb1": "6 S (4 at 3.20 and 2 at 3.89 Å)", "Rb2": "6 S (2 at 3.24, 2 at 3.28 and 2 at 3.67 Å)", "Rb3": "6 S (2 at 3.26 and 4 at 3.28 Å)", "Np": "6 S (2 at 2.50 and 4 at 2.52 Å) [NpS₆ octahedron]", "S1": "1 Np at 2.50 Å and 5 Rb (4 at 3.28 and 1 at 3.89 Å)", "S2": "1 Np at 2.52 Å and 5 Rb at 3.20 to 3.67 Å"}, "lowest_mixture_of_other_formulas": [{"formula": "Rb2S2", "space_group": "P-62m", "share_of_atoms": 0.5, "formation_energy_eV_per_atom": -1.103, "structure_is_from": "the Materials Project"}, {"formula": "Rb2NpS3", "space_group": "C2/m", "share_of_atoms": 0.5, "formation_energy_eV_per_atom": -1.73, "structure_is_from": "Alexandria"}], "energy_above_that_mixture_meV_per_atom": 118}, "structure": {"cell": {"a": 7.913, "b": 13.426, "c": 7.643, "beta": 110.26}, "sites": [["Rb", "2a", 0, 0, 0], ["Rb", "4g", 0, 0.3208, 0], ["Rb", "4h", 0, 0.1637, 0.5], ["Np", "2d", 0, 0.5, 0.5], ["S", "4i", 0.3131, 0, 0.7049], ["S", "8j", 0.1992, 0.3671, 0.7025]], "relaxed_in": "r²SCAN+rVV10", "before_relaxation": {"source": "a calculated one from the Alexandria database", "space_group": "C2/m", "cell": {"a": 8.017, "b": 13.757, "c": 7.835, "beta": 110.52}, "sites": [["Rb", "2a", 0, 0, 0], ["Rb", "4g", 0, 0.331, 0], ["Rb", "4h", 0, 0.1663, 0.5], ["Np", "2d", 0, 0.5, 0.5], ["S", "4i", 0.3097, 0, 0.6959], ["S", "8j", 0.1965, 0.3697, 0.7016]]}}, "notes_on_the_results": {"notes": ["With a gap as narrow as this crystal's, r²SCAN+rVV10 can put the wrong valley lowest, as it does in Ge.", "No moments survive from a start with parallel spins. The first, coarse run had moments, which died in the relaxation.", "The band gap is direct, at the zone-boundary point k = (0.5, 0.5, −0.5). The conduction bands are as low at the zone-boundary point k = (0, 1, 0.5), to within 0.01 eV. Here k is in the reciprocal axes of the conventional cell.", "Spin–orbit coupling changes the gap by at most a third, and on average narrows the direct gaps by under a third of the least one, so the bands are taken not to be inverted by it.", "At its size, the gap in r²SCAN+rVV10 is typically 20 to 40% too narrow, by our tests, and can be under half the real one."]}, "run_times": {"relaxation_and_ground_state": ["The learned potential PET-OMat, first guess at the structure, which DFT may not use (12 atoms): 8 s on 4 vCPUs (AMD EPYC).", "r²SCAN+rVV10 single point, 2 runs (12 atoms): 45 s (36 k-points) and 72 s (3×3×3 k-mesh, spin-polarised) on 4 vCPUs (Intel Xeon).", "r²SCAN+rVV10 single point, 3 runs (12 atoms): from 11 s (160 k-points) to 91 s (3×3×3 k-mesh, spin-polarised) on 16 vCPUs, summing to 2.1 min.", "r²SCAN+rVV10 relaxation, 2 runs (12 atoms, 5×5×5 k-mesh, spin-polarised, 6 steps): 1.9 to 5.1 min each on 16 vCPUs.", "r²SCAN+rVV10 single point with band energies, 2 runs (12 atoms, 4×4×4 k-mesh): 12 s (bands at 96 k-points) and 25 s (bands at 24 k-points) on 16 vCPUs.", "r²SCAN+rVV10+SOC single point with band energies, 2 runs (12 atoms, 36 k-points): 86 s (bands at 11 k-points) and 6.6 min (with a search for the band edges over many further k-points) on 16 vCPUs (Intel Xeon).", "Together these used 4.9 vCPU-hours."]}}